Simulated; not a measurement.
{"material": "amorphous B₀.₆Ga₀.₄O₁.₅ on monolayer MoS₂", "family": "amorphous insulators on monolayer channels", "design": {"channel": "MoS2", "host": "B", "guest": "Ga", "share": 0.4, "nitrogen": 0}, "what": "one cell of amorphous B₀.₆Ga₀.₄O₁.₅", "formula": "Ga20B30O75", "method": "Quenched from the melt with the learned potential PET-MAD, which also gave the vibrations, and relaxed with its cell in r²SCAN (our DFT code). The gap with vibrations is from one snapshot, so its difference from the gap at rest is noisy. A gap is at Γ. It passes over one filled level for every 20 anions, and up to as many empty ones that are spread over fewer than ten atoms. The optical permittivity is from r²SCAN in VASP.", "check_against_measurements": {"summary": "This method failed its check, against 20 barriers for holes by photoemission on MoS₂ and WS₂ of one or more layers. A change of insulator was 1.31 eV off (root mean square), where 0.5 was allowed and predicting no change gives 1.28. The values were 1.0 eV off, and the worst, one each of TiO₂ and ZnO, 2.5 eV. Three changes of channel on silica were 0.95 eV off, against 0.57. Six conduction edges by internal photoemission were from 0.4 eV too low to 1.4 eV too high. These figures are from before hydrogen was tethered to the anions in the melt. The channel's gap, which the barrier for electrons subtracts, is unchecked, as are the density, the permittivity and the bonds.", "properties": {}}, "caveats": ["By our own rule, a cell is partly crystallised if its cations' strongest Bragg peak is over half a perfect crystal's. Glassy ones have 0.15 to 0.4 of it, and some lie between.", "The hybrid's gaps of these glasses can miss those of real films by about 2 eV either way. Silica's is 9.9 eV against a measured 8.9 (Afanas'ev and Stesmans, 2000)."], "quench_ps": 14.7, "partly_crystallised": false, "density_g_cm3": 2.963, "optical_permittivity_zz": 2.486, "gap_ev": {"r2scan": 4.176, "hse06": 5.397, "dielectric_dependent_pbe0": 7.783, "dielectric_dependent_pbe0_with_vibrations": 7.284}, "cations": {"B": {"anions_around": 3.167, "median_bond_angstrom": 1.379}, "Ga": {"anions_around": 4.55, "median_bond_angstrom": 1.88}}, "largest_force_left_ev_angstrom": 0.052, "structure_from_learned_potential": {"lattice_angstrom": [[11.859, 0.0, 0.0], [0.0, 11.859, 0.0], [0.0, 0.0, 11.859]], "sites_fractional": [["O", 0.7645, 0.7149, 0.4191], ["O", 0.4051, 0.6824, 0.2449], ["O", 0.1491, 0.0014, 0.6712], ["O", 0.6927, 0.5691, 0.6107], ["B", 0.5541, 0.3026, 0.6357], ["Ga", 0.738, 0.814, 0.0568], ["B", 0.1119, 0.9847, 0.5618], ["B", 0.6847, 0.5826, 0.094], ["O", 0.003, 0.5461, 0.4391], ["O", 0.6841, 0.8515, 0.6036], ["Ga", 0.2767, 0.0288, 0.764], ["Ga", 0.7276, 0.3307, 0.7876], ["Ga", 0.0698, 0.9363, 0.8143], ["O", 0.8504, 0.8606, 0.9701], ["O", 0.5788, 0.3285, 0.3417], ["O", 0.2833, 0.1177, 0.3933], ["O", 0.0588, 0.8869, 0.5385], ["B", 0.3919, 0.5985, 0.6985], ["B", 0.0999, 0.6099, 0.3905], ["B", 0.3653, 0.1926, 0.3579], ["O", 0.3887, 0.1074, 0.7042], ["Ga", 0.0082, 0.603, 0.5828], ["B", 0.6136, 0.2161, 0.9947], ["B", 0.3458, 0.7617, 0.3001], ["O", 0.0034, 0.4106, 0.0991], ["B", 0.3297, 0.4269, 0.1563], ["B", 0.654, 0.4374, 0.9614], ["B", 0.2799, 0.5005, 0.3461], ["O", 0.3846, 0.4849, 0.3878], ["O", 0.7052, 0.6646, 0.0089], ["O", 0.2929, 0.3725, 0.0636], ["O", 0.8686, 0.4042, 0.4838], ["O", 0.5559, 0.9062, 0.2845], ["B", 0.8389, 0.951, 0.8915], ["O", 0.2301, 0.7734, 0.2845], ["Ga", 0.5092, 0.2943, 0.2086], ["O", 0.1033, 0.7811, 0.1316], ["O", 0.571, 0.3591, 0.7346], ["B", 0.0481, 0.3088, 0.1111], ["Ga", 0.7616, 0.6193, 0.8667], ["O", 0.3855, 0.2124, 0.2493], ["O", 0.1256, 0.2439, 0.4], ["O", 0.0561, 0.3801, 0.867], ["B", 0.9331, 0.4525, 0.3976], ["B", 0.1404, 0.7321, 0.2295], ["Ga", 0.8187, 0.8503, 0.3582], ["B", 0.3923, 0.8053, 0.7756], ["O", 0.0796, 0.6377, 0.2691], ["Ga", 0.0189, 0.6961, 0.9866], ["O", 0.7366, 0.9521, 0.4387], ["O", 0.077, 0.7934, 0.7517], ["O", 0.5515, 0.1899, 0.6298], ["O", 0.9232, 0.6393, 0.0896], ["O", 0.3917, 0.8372, 0.3757], ["O", 0.3348, 0.7011, 0.7435], ["O", 0.073, 0.851, 0.9606], ["O", 0.6928, 0.4717, 0.0708], ["O", 0.7497, 0.1573, 0.8038], ["B", 0.6594, 0.0738, 0.8406], ["O", 0.0882, 0.2538, 0.2035], ["Ga", 0.4573, 0.4173, 0.8415], ["B", 0.1062, 0.8819, 0.0678], ["Ga", 0.7491, 0.7041, 0.5784], ["O", 0.1308, 0.985, 0.105], ["O", 0.1587, 0.0536, 0.8694], ["O", 0.2544, 0.4686, 0.2337], ["O", 0.9702, 0.8375, 0.3623], ["B", 0.8641, 0.4065, 0.6003], ["O", 0.6021, 0.8768, 0.0906], ["O", 0.5929, 0.5578, 0.3938], ["O", 0.4247, 0.2425, 0.4451], ["O", 0.0511, 0.2386, 0.011], ["O", 0.4527, 0.6146, 0.6066], ["O", 0.551, 0.4886, 0.9346], ["Ga", 0.7308, 0.5904, 0.3322], ["O", 0.7442, 0.4685, 0.8702], ["O", 0.7459, 0.7432, 0.775], ["O", 0.5469, 0.3669, 0.5371], ["B", 0.0025, 0.2952, 0.9139], ["B", 0.0382, 0.8143, 0.4513], ["O", 0.9324, 0.4819, 0.6615], ["O", 0.0936, 0.7109, 0.4652], ["B", 0.6542, 0.9119, 0.5042], ["O", 0.7459, 0.8545, 0.2184], ["O", 0.0041, 0.3844, 0.3254], ["O", 0.7175, 0.9625, 0.8553], ["O", 0.8589, 0.5085, 0.3041], ["Ga", 0.5622, 0.53, 0.5435], ["B", 0.4954, 0.8852, 0.3795], ["B", 0.0729, 0.2944, 0.3129], ["O", 0.6077, 0.1166, 0.9381], ["Ga", 0.1597, 0.1074, 0.0177], ["B", 0.5015, 0.1101, 0.6985], ["B", 0.3241, 0.2827, 0.9925], ["B", 0.846, 0.1534, 0.8712], ["O", 0.3844, 0.2974, 0.8973], ["O", 0.5401, 0.9138, 0.4831], ["O", 0.5824, 0.2223, 0.102], ["Ga", 0.4809, 0.5554, 0.2852], ["B", 0.1771, 0.1423, 0.4239], ["O", 0.2905, 0.1773, 0.0208], ["O", 0.5769, 0.038, 0.7527], ["B", 0.6278, 0.8821, 0.2009], ["O", 0.8796, 0.0619, 0.9283], ["O", 0.1286, 0.6135, 0.9097], ["O", 0.6575, 0.6222, 0.1982], ["O", 0.9221, 0.6389, 0.8516], ["O", 0.4475, 0.4416, 0.1728], ["B", 0.5146, 0.3113, 0.4319], ["Ga", 0.0266, 0.5144, 0.8042], ["O", 0.1186, 0.5768, 0.6897], ["O", 0.2007, 0.5522, 0.4095], ["O", 0.6604, 0.3114, 0.94], ["Ga", 0.9663, 0.5314, 0.1877], ["O", 0.1154, 0.067, 0.4834], ["O", 0.9116, 0.925, 0.7904], ["Ga", 0.1827, 0.6862, 0.782], ["Ga", 0.9138, 0.7713, 0.7538], ["Ga", 0.638, 0.8662, 0.7554], ["O", 0.9026, 0.7166, 0.6094], ["O", 0.3673, 0.5051, 0.7564], ["O", 0.5036, 0.8009, 0.7784], ["O", 0.9004, 0.2562, 0.8742], ["O", 0.3172, 0.8855, 0.8049], ["O", 0.7953, 0.3328, 0.6525]]}, "structure_after_r2scan": {"lattice_angstrom": [[11.679, 0.288, 0.104], [0.288, 11.641, 0.172], [0.104, 0.172, 12.04]], "sites_fractional": [["O", 0.7622, 0.7206, 0.4302], ["O", 0.4081, 0.6853, 0.2353], ["O", 0.1432, 0.0079, 0.6746], ["O", 0.687, 0.5694, 0.615], ["B", 0.5551, 0.3045, 0.6317], ["Ga", 0.7769, 0.7745, 0.0738], ["B", 0.1132, 0.9894, 0.5659], ["B", 0.6785, 0.5636, 0.0913], ["O", 0.9989, 0.5554, 0.442], ["O", 0.673, 0.86, 0.6044], ["Ga", 0.2685, 0.0412, 0.7662], ["Ga", 0.7285, 0.3233, 0.7829], ["Ga", 0.0687, 0.9386, 0.8126], ["O", 0.8613, 0.8347, 0.9584], ["O", 0.5852, 0.3339, 0.339], ["O", 0.2891, 0.1234, 0.3997], ["O", 0.0709, 0.8868, 0.5446], ["B", 0.3848, 0.6034, 0.6972], ["B", 0.1005, 0.6107, 0.393], ["B", 0.3725, 0.1952, 0.3611], ["O", 0.3819, 0.118, 0.7052], ["Ga", 0.0108, 0.6027, 0.5854], ["B", 0.6111, 0.2082, 0.9972], ["B", 0.3482, 0.7669, 0.2907], ["O", 0.002, 0.4264, 0.0961], ["B", 0.3327, 0.4282, 0.1529], ["B", 0.654, 0.4278, 0.9562], ["B", 0.2831, 0.4972, 0.3405], ["O", 0.391, 0.4814, 0.3776], ["O", 0.708, 0.6458, 0.0096], ["O", 0.2944, 0.374, 0.0642], ["O", 0.8692, 0.4092, 0.4821], ["O", 0.57, 0.9007, 0.2758], ["B", 0.8365, 0.9389, 0.8913], ["O", 0.2291, 0.7767, 0.2838], ["Ga", 0.5193, 0.2924, 0.21], ["O", 0.1074, 0.78, 0.1284], ["O", 0.5718, 0.3606, 0.7279], ["B", 0.0442, 0.3186, 0.1114], ["Ga", 0.7511, 0.6101, 0.8623], ["O", 0.3937, 0.2138, 0.2532], ["O", 0.1239, 0.2524, 0.3981], ["O", 0.0483, 0.3706, 0.8659], ["B", 0.9315, 0.4655, 0.3982], ["B", 0.1416, 0.7357, 0.2292], ["Ga", 0.8247, 0.8541, 0.3699], ["B", 0.3833, 0.8091, 0.7766], ["O", 0.0785, 0.6439, 0.2728], ["Ga", 0.0079, 0.7093, 0.9782], ["O", 0.7346, 0.9607, 0.4407], ["O", 0.073, 0.7904, 0.7577], ["O", 0.5507, 0.19, 0.6304], ["O", 0.9154, 0.6631, 0.0976], ["O", 0.3943, 0.8446, 0.3592], ["O", 0.3263, 0.7075, 0.7426], ["O", 0.0823, 0.8571, 0.9582], ["O", 0.6833, 0.4514, 0.0682], ["O", 0.747, 0.1488, 0.8073], ["B", 0.6546, 0.0667, 0.8472], ["O", 0.0879, 0.2629, 0.2037], ["Ga", 0.4598, 0.4204, 0.8396], ["B", 0.1136, 0.882, 0.0644], ["Ga", 0.7443, 0.7067, 0.5878], ["O", 0.137, 0.984, 0.1031], ["O", 0.1458, 0.0663, 0.8678], ["O", 0.2556, 0.4712, 0.2304], ["O", 0.978, 0.8494, 0.3729], ["B", 0.8646, 0.4066, 0.5975], ["O", 0.6375, 0.8585, 0.0899], ["O", 0.5873, 0.5741, 0.3953], ["O", 0.4327, 0.2439, 0.4444], ["O", 0.0399, 0.2404, 0.0198], ["O", 0.4415, 0.6167, 0.6024], ["O", 0.5572, 0.4962, 0.9197], ["Ga", 0.724, 0.6096, 0.3337], ["O", 0.7529, 0.4539, 0.8706], ["O", 0.7379, 0.7385, 0.7694], ["O", 0.5494, 0.3698, 0.5326], ["B", 0.9944, 0.2874, 0.9171], ["B", 0.0478, 0.8185, 0.4582], ["O", 0.9306, 0.4798, 0.6585], ["O", 0.1018, 0.7091, 0.469], ["B", 0.6482, 0.9183, 0.5014], ["O", 0.7658, 0.8318, 0.2296], ["O", 0.0083, 0.4037, 0.3201], ["O", 0.7134, 0.9515, 0.8604], ["O", 0.8566, 0.5263, 0.3065], ["Ga", 0.5607, 0.5363, 0.5413], ["B", 0.5003, 0.8868, 0.3663], ["B", 0.075, 0.3056, 0.3096], ["O", 0.6018, 0.1085, 0.9434], ["Ga", 0.1586, 0.1091, 0.0151], ["B", 0.4964, 0.1144, 0.7015], ["B", 0.3268, 0.2842, 0.9933], ["B", 0.8416, 0.1412, 0.877], ["O", 0.3941, 0.299, 0.9022], ["O", 0.5355, 0.9161, 0.4702], ["O", 0.592, 0.2131, 0.1061], ["Ga", 0.4892, 0.5539, 0.2754], ["B", 0.1789, 0.1485, 0.4265], ["O", 0.2887, 0.1781, 0.0167], ["O", 0.5705, 0.038, 0.7605], ["B", 0.6492, 0.8687, 0.1986], ["O", 0.871, 0.0466, 0.9383], ["O", 0.1197, 0.6091, 0.9168], ["O", 0.6479, 0.6022, 0.1957], ["O", 0.9138, 0.6311, 0.8506], ["O", 0.4514, 0.4403, 0.1659], ["B", 0.5193, 0.316, 0.4291], ["Ga", 0.0167, 0.5081, 0.8035], ["O", 0.1168, 0.5703, 0.6958], ["O", 0.1995, 0.5406, 0.4082], ["O", 0.6502, 0.3035, 0.9349], ["Ga", 0.9692, 0.5429, 0.1931], ["O", 0.1168, 0.0732, 0.4866], ["O", 0.9069, 0.9279, 0.7877], ["Ga", 0.1788, 0.6748, 0.7895], ["Ga", 0.91, 0.7713, 0.7534], ["Ga", 0.6286, 0.8683, 0.757], ["O", 0.9013, 0.7215, 0.611], ["O", 0.3605, 0.5094, 0.7583], ["O", 0.4967, 0.7973, 0.7765], ["O", 0.8976, 0.2425, 0.8759], ["O", 0.3093, 0.8936, 0.8097], ["O", 0.7993, 0.328, 0.6493]]}, "run_times": ["r²SCAN and HSE06 on the channel in our DFT code, 2 runs (3 to 12 atoms): 8 to 30 s each on 16 vCPUs (AMD EPYC, Intel Xeon).", "melt, quench and vibrations of the glass with PET-MAD, 6 runs (125 atoms): 2,158 to 3,386 s each on 4 vCPUs (AMD EPYC).", "r²SCAN relaxation of the glass in our DFT code, 6 runs (125 atoms): 205 to 811 s each on 16 vCPUs (AMD EPYC, Intel Xeon).", "levels of the glass in our DFT code, once with HSE06 and twice with dielectric-dependent PBE0, 6 runs (125 atoms): 286 to 542 s each on 16 vCPUs (AMD EPYC).", "melt and quench of the film with PET-MAD, 16 runs (157 atoms): 2,192 to 3,874 s each on 4 vCPUs (AMD EPYC).", "relaxation of the sheet on the film with PET-MAD and D3, 16 runs (193 atoms): 557 to 1,065 s each on 4 vCPUs (AMD EPYC).", "r²SCAN+rVV10 relaxation of the stack in our DFT code, 16 runs (193 atoms): 68 to 177 s each on 16 vCPUs (AMD EPYC, Intel Xeon)."]}